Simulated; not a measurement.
{"formula": "ThNI", "space_group": "P4/nmm", "property": "point defect", "of": {"defect": "I vacancy"}, "method": {"name": "DD-RSH-CAM supercell at one k-point, with the atoms held where r²SCAN+rVV10 left them after a search in PBEsol, and corrected for its size", "program": "VASP 6.6.1, with our DFT code for the band gap and the permittivities, and pydefect 0.10.1 for the correction", "known_error": "Seven anion vacancies' levels were 0.2 eV from measured ones on average."}, "notes": ["The remaining notes are on the crystal's structure and ground state.", "The gap in r²SCAN+rVV10 is typically 20 to 30% too narrow, by our tests.", "With spin–orbit coupling a gap in r²SCAN+rVV10 is usually too narrow, so it needn't be nearer the real one than the gap without."], "caution": "Some of these results are doubtful; see the notes after them.", "values": {"host_band_gap_eV": 4.3, "stable_charges": [1, 0, -1], "further_charges_may_be_stable": true, "transition_levels": [{"charges": "+1/0", "above_valence_band_eV": 3.28, "below_conduction_band_eV": 1.01}, {"charges": "0/-1", "above_valence_band_eV": 3.9, "below_conduction_band_eV": 0.4}]}, "structure": {"origin_choice": 2, "cell": {"a": 4.108, "c": 9.267}, "sites": [["Th", "2c", 0.25, 0.25, 0.1227], ["N", "2a", 0.75, 0.25, 0], ["I", "2c", 0.25, 0.25, 0.6643]], "relaxed_in": "r²SCAN+rVV10", "starting_structure": "a calculated one from the Materials Project"}, "ground_state": {"method": "r²SCAN+rVV10", "program": "our DFT code", "energy_above_hull_meV_per_atom": 0, "magnetic_order": "none"}, "notes_on_the_results": {"notes": ["Charges from +1 to −1 were calculated, in a supercell of 48 atoms whose images lie 11.6 Å apart. There, at one k-point, VASP relaxed five defect structures with PBEsol, and then, with r²SCAN+rVV10, the best at each charge that the defect held. A relaxation stops, often at its first step in the second functional, once it is predicted to gain under 4 meV more in the first or 8 meV in the second, and that gain is counted. One that runs out of steps may have up to 50 meV left. The size correction (after Kumagai and Oba) uses a static permittivity of 7 to 22 by axis.", "VASP then ran DD-RSH-CAM on three of the defect's structures and on the perfect cell, with the atoms held. Those are the states that were stable in r²SCAN or might become so, and the hybrid hasn't tested any other charge. The valence-band top is the perfect cell's highest level, moved by r²SCAN's step from its k-point to the true top, and the gap of 4.3 eV is DD-RSH-CAM's by our DFT code. These values leave out spin–orbit coupling, which narrows the ground state's gap by 0.24 eV. DD-RSH-CAM's share of exact exchange falls from 100% at short range to 18% at long range, which is the inverse of the crystal's electronic permittivity, and is half way between at 0.4 Å. Where a band edge is made of f levels, DD-RSH-CAM's gap can be far too wide. In our tests of CeO₂ and ThO₂, whose f shells are empty, it is 5.0 and 7.3 eV, where HSE06 gives 3.6 and 6.1.", "As the Fermi level rises through the gap, the defect's charge goes from +1 to 0, then −1. (+1/0) lies 3.28 eV above the valence-band top and 1.01 eV below the conduction-band bottom. (0/−1) lies 3.90 eV above the valence-band top and 0.40 eV below the conduction-band bottom.", "Counting from the valence-band top, the study from r²SCAN+rVV10's energies, in HSE06's gap of 3.7 eV, has (+1/0) at 2.73 eV; (0/−1) at 3.44 eV. That puts (+1/0) 0.99 eV and (0/−1) 0.28 eV below HSE06's conduction-band bottom.", "At a charge of +1, its 5 nearest Th (at first 3.51 to 4.25 Å away) move about 0.05 Å outwards, its 4 nearest N (at first 3.73 Å away) move about 0.05 Å inwards, and its 8 nearest I (at first 4.11 to 4.21 Å away) move about 0.05 Å inwards. At a charge of 0, with one unpaired electron and 65% of the atoms' spin on four Th, its 5 nearest Th (at first 3.51 to 4.25 Å away) move by under 0.05 Å on average, its 4 nearest N (at first 3.73 Å away) move by under 0.05 Å on average, and its 8 nearest I (at first 4.11 to 4.21 Å away) move about 0.05 Å inwards. At a charge of −1, its 5 nearest Th (at first 3.51 to 4.25 Å away) move about 0.05 Å inwards, its 4 nearest N (at first 3.73 Å away) move about 0.05 Å outwards, and its 8 nearest I (at first 4.11 to 4.21 Å away) move about 0.05 Å inwards.", "Much of the conduction-band bottom lies on Th, whose 5f levels r²SCAN+rVV10 misplaces, so the defect's levels are less sure than usual.", "The study in r²SCAN has these doubts, which the hybrid hasn't tested. With the Fermi level at the valence-band top, N on I's site and a distant vacancy of N together cost 3.3 eV less, so there this vacancy may turn into such a pair."]}, "run_times": {"this_property": ["Our DFT code, r²SCAN DFPT permittivity and Born charges with their ground state (6 atoms, 64 k-points, 64-point k-mesh for the field's response in a reduced basis): 66 s on 4 vCPUs (Intel Xeon).", "Our DFT code, RPA@r²SCAN dielectric matrix at one q-point with its ground state (6 atoms, 4 k-points, 652 empty bands, 150 eV screening cutoff): 8 s on 16 vCPUs (Intel Xeon).", "Our DFT code, DD-RSH-CAM single point (6 atoms, 36 k-points): 21 s on 16 vCPUs (Intel Xeon).", "Our DFT code, DD-RSH-CAM's screened stand-in single point with band energies (6 atoms, 36 k-points, bands at 2 k-points): 27 s on 16 vCPUs (Intel Xeon).", "Our DFT code, r²SCAN single point, 2 runs (6 atoms): 3 s (64 k-points) and 8 s (256 k-points) on 4 vCPUs (Intel Xeon).", "Our DFT code, r²SCAN single point with band energies, 3 runs (6 atoms): from 4 s (64 k-points, bands at 10 k-points) to 9 s (64 k-points, bands at 55 k-points) on 4 vCPUs (Intel Xeon), summing to 18 s.", "Our DFT code, HSE06 single point with band energies (6 atoms, 36 k-points, bands at 2 k-points): 18 s on 16 vCPUs (Intel Xeon).", "Our DFT code, r²SCAN DFPT Γ-point phonons, permittivity and Born charges with their ground state (6 atoms, 64 k-points, 64-point k-mesh for the field's response in a reduced basis): 2.0 min on 4 vCPUs (Intel Xeon).", "pydefect, finite-size charge corrections, 7 runs: 2 to 3 s each on 4 vCPUs (AMD EPYC), summing to 18 s.", "Its runs, timed or not, include those on the perfect crystal, and the semilocal search for the defect's structures."]}}